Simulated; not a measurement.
{"formula": "Y3PdZn2", "space_group": "P-3m1", "property": "relaxed structure and formation energy", "method": {"name": "r²SCAN", "program": "dft", "known_error": "On alloys and other crystals with few anions or none in our tests, it missed measured formation enthalpies by 0.05 eV per atom and volumes by 1.5% on average. Its competing phases and elements may have used any of our builds. Put on one zero, their energies agreed within 0.13 meV per atom in nine of ten, but about one magnetic run in fifty ended in another state."}, "notes": ["A learned potential took the relaxation's first steps, and DFT finished it. No distortion of lower symmetry was looked for, except any that an order of spins or orbitals brings, so the crystal may be unstable against one.", "The hull is built from a list of measured and predicted phases of these elements, in the same method. Most of those were relaxed by a learned potential and then loosely by DFT, which in a few left the potential's cell as it was.", "In our tests the cohesive energies of 22 transition metals missed by 0.4 eV per atom on average, and a compound carries its elements' errors in proportion.", "The states at the Fermi level are averaged over about 0.1 eV.", "A label such as Y1 counts that element's sites, in the structure's order.", "The formation energy is relative to hcp Y (ferromagnetic in r²SCAN, unlike the real metal; the moments lower that metal by about 40 meV per Y atom), fcc Pd (ferromagnetic in r²SCAN, unlike the real metal; the moments lower that metal by about 10 meV per Pd atom) and hcp Zn."], "values": {"formation_energy_eV_per_atom": -0.555, "energy_above_hull_meV_per_atom": 9, "cohesive_energy_eV_per_atom": 3.79, "band_gap_eV": 0.0, "states_at_fermi_level_per_eV_per_atom": 0.51, "unenhanced_sommerfeld_coefficient_mJ_per_K2_per_mol_of_atoms": 1.2, "density_g_per_cm3": 6.3, "volume_Å3_per_atom": 22.15, "magnetic_order": "none", "dimensions_of_bonding": 3, "is_polar": false, "nearest_neighbours_Å": {"Y–Zn": 3.03, "Y–Pd": 3.04}, "neighbours": {"Y1": "6 Zn at 3.03 Å, 2 Pd at 3.08 Å and 6 Y at 3.57 Å", "Y2": "5 Zn (1 at 3.03, 3 at 3.11 and 1 at 3.13 Å), 3 Pd at 3.04 Å and 6 Y (3 at 3.49 and 3 at 3.57 Å)", "Pd": "8 Y (6 at 3.04 and 2 at 3.08 Å) [cube]", "Zn": "8 Y (4 at 3.03, 3 at 3.11 and 1 at 3.13 Å)"}, "shortest_distances_of_other_pairs_Å": {"Zn–Zn": 3.43, "Pd–Zn": 3.59}, "lowest_mixture_of_other_formulas": [{"formula": "YZn", "space_group": "Pm-3m", "share_of_atoms": 0.667, "formation_energy_eV_per_atom": -0.386}, {"formula": "YPd", "space_group": "Cmcm", "share_of_atoms": 0.333, "formation_energy_eV_per_atom": -0.921, "structure_is_from": "the Materials Project"}], "energy_above_that_mixture_meV_per_atom": 9}, "structure": {"cell": {"a": 4.993, "c": 6.155}, "sites": [["Y", "1a", 0, 0, 0], ["Y", "2d", "1/3", "2/3", 0.3409], ["Pd", "1b", 0, 0, 0.5], ["Zn", "2d", "1/3", "2/3", 0.8489]], "relaxed_in": "r²SCAN", "before_relaxation": {"source": "a calculated one from the Alexandria database", "space_group": "P-3m1", "cell": {"a": 5.026, "c": 6.167}, "sites": [["Y", "1a", 0, 0, 0], ["Y", "2d", "1/3", "2/3", 0.3404], ["Pd", "1b", 0, 0, 0.5], ["Zn", "2d", "1/3", "2/3", 0.8493]]}}, "notes_on_the_results": {"notes": ["Another structure of this formula, one from Alexandria in space group P4/mmm, lies 6 meV per atom below the crystal. That structure has a formation energy of −0.562 eV per atom and 22.1 Å³ per atom, and is listed with 6 atoms in its primitive cell. On its own mesh of k-points, that structure's gap is zero in r²SCAN.", "No lower state came from starting with parallel or opposed spins."]}, "run_times": {"relaxation_and_ground_state": ["The learned potential PET-MAD, first guess at the structure, which DFT may not use (6 atoms): 25 s on 4 vCPUs (AMD EPYC).", "r²SCAN single point, 10 runs: from 3 s (6 atoms, 288 k-points, light settings) to 15 s (6 atoms, 288 k-points, spin-polarised, light settings) on 4 vCPUs, summing to 89 s.", "r²SCAN single point (12 atoms, 144 k-points, spin-polarised, light settings): 9 s on 16 vCPUs (AMD EPYC).", "r²SCAN relaxation (6 atoms, 288 k-points, 5 steps): 9 s on 4 vCPUs (AMD EPYC).", "r²SCAN single point with band energies (6 atoms, 448 k-points, bands at 195 k-points): 9 s on 4 vCPUs (AMD EPYC).", "Together these used 11 vCPU-minutes."]}}